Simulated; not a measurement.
{"formula": "SiSe2", "space_group": "Ibam", "property": "an insulator's quasiparticle gap, as photoemission measures it", "method": {"name": "a repeat of G₀W₀, starting from the crystal as relaxed in r²SCAN+rVV10", "program": "VASP 6.6.1", "settings": {"start": "r²SCAN"}, "as_run": ["G₀W₀ was repeated only on a coarser k-mesh and with the smaller bases, with no estimate of the repeat's own error. The corrections for finer meshes and for the largest basis are our DFT code's in both results, and are unchecked."], "by_quantity": ["band gap, least direct gap: G₀W₀ from r²SCAN"], "the_first_calculation_in_general": "One step of many-body perturbation theory corrects a starting functional's band edges for screened exchange and correlation. Excitons, phonons and spin–orbit coupling, which usually lower absorption edges, are left out. Started from r²SCAN it averaged 0.1 eV above 24 simple solids' measured gaps, and started from HSE06 0.3, scattering by 0.2. From r²SCAN, shallow filled d levels left gaps too narrow, by 1.4 eV in CuCl and 0.5 in ZnO, probably partly because our basis is incomplete. Our DFT code calculates the quasiparticle levels. Our own scripts extrapolate them in plane waves and k-points, interpolate the corrections onto the crystal's denser bands, and for heavy atoms may estimate spin–orbit coupling from its effect in r²SCAN.", "caveats": ["Those differ slightly, which adds to the error of any difference between the runs, and can by itself fail a check."]}, "caution": "Some of these results are doubtful; see the notes after them.", "structure": {"cell": {"a": 5.999, "b": 9.57, "c": 5.849}, "sites": [["Si", "4a", 0, 0, 0.25], ["Se", "8j", 0.2146, 0.1244, 0]], "relaxed_in": "r²SCAN+rVV10", "starting_structure": "a measured one from the Crystallography Open Database"}, "values": {"band_gap_by_G₀W₀_from_r²SCAN_in_eV": 3.49, "least_direct_gap_by_G₀W₀_from_r²SCAN_in_eV": 3.71, "excess_of_the_least_direct_gap_over_the_band_gap_by_G₀W₀_from_r²SCAN_in_eV": 0.22}, "notes_on_the_results": {"notes": ["VASP repeated G₀W₀ from r²SCAN on the ground state's structure, with its own PAW files, on 16 k-points. A band edge lies off that mesh, so the two codes are taken to differ there as they do on it. VASP also repeated the runs that extrapolate the basis, up to a cutoff of 165 eV in the screening, on a coarse mesh. The corrections for finer meshes and higher cutoffs are our DFT code's.", "Band gap by G₀W₀: 3.49 eV with VASP's runs in place of those of our DFT code, against 3.49 from our DFT code alone. The least direct gap is 3.71 eV, against 3.73.", "G₀W₀ was repeated only on a coarser k-mesh and with the smaller bases, with no estimate of the repeat's own error. The corrections for finer meshes and for the largest basis are our DFT code's in both results, and are unchecked."]}, "run_times": {"this_calculation": ["VASP, G₀W₀@r²SCAN quasiparticle energies with their ground state, 4 runs (6 atoms): from 2.5 min (4 k-points, 464 bands, 105 eV screening cutoff) to 8.0 min (16 k-points, 432 bands, 100 eV screening cutoff) on 16 vCPUs, summing to 17 min."]}}